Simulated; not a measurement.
{"formula": "YFe2Co9", "space_group": "P4/mbm", "property": "magnetocrystalline anisotropy and orbital moments", "method": {"name": "r²SCAN with spin–orbit coupling, in the projected form, by second variation, summed by tetrahedra, without the spins' canting", "program": "dft", "known_error": "On 20 ferromagnetic metals in our tests, given their measured structures and orders, it had the measured easy direction for 16 and the anisotropy constant within a factor of two for 10, but another order can reverse its sign. r²SCAN has no unique form for spins that can tilt. On 60 random magnets with small cells, in the DFT code but with smearing, older PAW data and coarser k-meshes, the spin–orbit part in its multicollinear form, which we trust less, differed from the projected form's by a median of 21%, and had the other sign for 6."}, "notes": ["The anisotropy is for 0 K, and includes the dipolar energy. We haven't tested the orbital moments against measurements.", "An element's sites are numbered as they come in the structure.", "The remaining notes are on the crystal's structure and ground state.", "r²SCAN puts the magnetic metals Cr, Fe and Co too low in energy beside many of their compounds, so one that has been made can seem unstable, most of all where that element is among its competing phases.", "r²SCAN can give a metal moments that are too large, or that the real one lacks, and can choose the wrong order."], "structure": {"cell": {"a": 7.983, "c": 4.691}, "sites": [["Y", "2a", 0, 0, 0], ["Fe", "4g", 0.1161, 0.6161, 0], ["Co", "2c", 0, 0.5, 0.5], ["Co", "8j", 0.0679, 0.7858, 0.5], ["Co", "8k", 0.3222, 0.8222, 0.2356]], "relaxed_in": "r²SCAN", "starting_structure": "a calculated one from the Alexandria database"}, "values": {"anisotropy_constant_MJ_per_m3": -0.7, "anisotropy_energy_meV_per_magnetic_atom": -0.059, "easy_plane_at_right_angles_to": "c", "direction_is_clear_of_the_k_point_error": true, "field_that_turns_it_out_of_the_plane_T": 1.1, "spin_magnetisation_T": 1.65, "orbital_moments_μB": {"spins along c": {"Y": -0.017, "Fe": 0.071, "Co1": 0.085, "Co2": 0.099, "Co3": 0.094}, "spins along a": {"Y": -0.021, "Fe": 0.075, "Co1": 0.094, "Co2": 0.111, "Co3": 0.089}}}, "ground_state": {"method": "r²SCAN", "program": "dft", "energy_above_hull_meV_per_atom": 56, "magnetic_order": "ferromagnetic"}, "notes_on_the_results": {"notes": ["Spin–orbit coupling is added to the collinear state by second variation. In r²SCAN the spin moments within atomic spheres are Y −0.26, Fe 3.14, Co1 1.93, Co2 1.87, Co3 1.92 μB. The magnetic atoms are taken to be those of Fe, Co1, Co2 and Co3.", "The spins lie in the plane at right angles to c. Along c they cost 0.059 meV per magnetic atom more, so K = −0.70 MJ/m³, to within about 0.06 from the k-points and how they are summed.", "In meV per magnetic atom, the energy along a less that along c is made of −0.055 from spin–orbit coupling in second variation with smearing, −0.010 from removing the smearing and +0.005 from the dipolar fields between the atoms (without a sample's shape). Half the change in each element's spin–orbit energy is Y −0.002, Fe −0.015, Co −0.036. That splits what two elements cause together equally between them, and would add up to the first part if second order were exact.", "Orbital moments are means over a site's atoms, projected on orthogonalised (Löwdin) atomic orbitals, in second variation, and positive where parallel to the atom's spin.", "As a magnet it has no easy axis, and so no magnetic hardness.", "The dipolar part is summed over the spin density of the run without spin–orbit coupling. It leaves out each atom's field on itself, taking an atom to be all the points that lie nearest to it.", "In its projected form, r²SCAN sees the spin density only along the direction that is being tested, so a tilt of the spins away from that direction has no exchange field. Symmetry lets the spins cant when they lie along some of these directions. The projected form leaves out the energy of that canting, which can exceed the whole anisotropy, and reverse its sign.", "The finest k-mesh has 3,456 points. The directions' energies are summed on it by tetrahedra, which have no smearing but converge more slowly with the k-mesh. The density, the spin and orbital moments and the elements' shares have a Gaussian smearing of 0.1 eV. The PAW data and the cutoff, of 561 eV, are the defaults of the DFT code."]}, "run_times": {"this_property": ["r²SCAN single point (24 atoms, 128 k-points, spin-polarised): 81 s on 8 vCPUs (Intel Xeon).", "NumPy and SciPy, dipolar sum over the spin density: 18 s on 8 vCPUs (Intel Xeon).", "r²SCAN single point with force-theorem magnetic anisotropy, continued from the converged state, 2 runs (24 atoms, 128 k-points, spin-polarised): 11 min (1,024-point k-mesh for the non-self-consistent bands) and 32 min (3,456-point k-mesh for the non-self-consistent bands) on 8 vCPUs (Intel Xeon).", "Together these used 6.0 vCPU-hours."]}}